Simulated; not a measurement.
{"formula": "Ba2PdCu", "space_group": "R3m", "property": "one free layer's structure and bands, and the energy to peel it off the crystal", "method": {"name": "r²SCAN+rVV10", "program": "dft", "known_error": "Layers with moments or a Hubbard U are all but untested against measurement, and in our tests of r²SCAN+rVV10 on others its exfoliation energies lay within the wide scatter of measurements for three crystals and 35% under the one measurement for a fourth, and of gapless layers only graphene has been compared, whose work function it put 0.3 eV too low."}, "notes": ["Those differ slightly, which adds to the error of any difference between the runs, and can by itself fail a check.", "The layer's values leave out spin–orbit coupling.", "r²SCAN can give a metal moments that the real one lacks, so the layer's may be false, and so may the bands that it has with them.", "The layer was relaxed with about 14 Å of vacuum between its images, keeping its symmetry, and wasn't tested for distortions or unstable vibrations. Its cell is converged to about 0.3% by its stress, with any steps made between relaxations in fixed cells.", "The space group and the ground state are the bulk crystal's, as are the sizes of the errors in the later notes, though their warnings about the method hold for the layer too."], "caution": "Some of these results are doubtful; see the notes after them.", "values": {"exfoliation_energy_meV_per_Å2": 35.6, "exfoliation_energy_meV_per_atom": 155, "layer_band_gap_eV": 0.0, "layer_states_at_fermi_level_per_eV_per_atom": 0.7, "layer_work_function_eV": 2.67, "layer_magnetic_order": "ferromagnetic", "layer_net_moment_μB_per_formula_unit": 0.73, "layer_thickness_between_outermost_nuclei_Å": 4.01, "layer_strain_when_freed_percent": 0.0, "layer_spacing_in_the_crystal_Å": 8.29, "shortest_contact_between_layers_Å": 4.97}, "structure": {"free_layer": {"layer_group_in_its_standard_setting": "p-6m2", "cell": {"a": 4.487, "b": 4.487, "gamma": 120.0}, "columns": ["element", "x", "y", "height_Å"], "atoms": [["Ba", 0.0, 0.0, -2.006], ["Ba", 0.0, 0.0, 2.006], ["Pd", 0.3333, 0.6667, 0.0], ["Cu", 0.6667, 0.3333, 0.0]], "relaxed_in": "r²SCAN+rVV10"}, "bulk_crystal": {"cell": {"a": 4.487, "c": 24.884}, "sites": [["Ba", "3a", 0, 0, 0], ["Ba", "3a", 0, 0, 0.1631], ["Pd", "3a", 0, 0, 0.4146], ["Cu", "3a", 0, 0, 0.7483]], "relaxed_in": "r²SCAN+rVV10", "starting_structure": "a calculated one from the Alexandria database"}}, "ground_state": {"method": "r²SCAN+rVV10", "program": "dft", "energy_above_hull_meV_per_atom": 14, "magnetic_order": "none"}, "notes_on_the_results": {"notes": ["Unlike the crystal, the free layer has moments, from a start with parallel spins, which alone was tried.", "The shortest contact between the crystal's layers is Ba–Ba, which may be partly a chemical bond, unlike those in the van der Waals crystals of our tests."]}, "run_times": {"this_property": ["r²SCAN+rVV10 single point (4 atoms, 1,352 k-points): 63 s on 4 vCPUs (AMD EPYC).", "r²SCAN+rVV10 single point (4 atoms, 1,352 k-points): 31 s on 16 vCPUs (AMD EPYC).", "r²SCAN+rVV10 single point, 4 runs (4 atoms, 169 k-points, cell with vacuum): from 28 s to 86 s (spin-polarised) on 4 vCPUs (AMD EPYC), summing to 4.6 min.", "r²SCAN+rVV10 relaxation in a fixed cell, 2 runs (4 atoms, 169 k-points, spin-polarised, cell with vacuum, 3 steps): 58 to 59 s each on 16 vCPUs (AMD EPYC).", "r²SCAN+rVV10 single point with band energies (4 atoms, 169 k-points, bands at 90 k-points, spin-polarised, cell with vacuum): 45 s on 16 vCPUs (AMD EPYC).", "r²SCAN+rVV10 single point with band energies (4 atoms, 169 k-points, bands at 29 k-points, spin-polarised, cell with vacuum): 82 s on 4 vCPUs (AMD EPYC).", "Together these used 79 vCPU-minutes."]}}